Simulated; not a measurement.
{"formula": "RbPaV2O7", "space_group": "P4/mmm", "property": "magnetic ground state among collinear orders", "method": {"name": "r²SCAN", "program": "dft", "known_error": "On insulators without a U in our tests, it told rightly whether a magnet has a net moment or is an antiferromagnet in 124 of 135, missed measured ordered moments by 0.4 μB on average, and gave an order to 9 of 22 that really have none. Its competing phases and elements may have used any of our builds. Put on one zero, their energies agreed within 0.13 meV per atom in nine of ten, but about one magnetic run in fifty ended in another state."}, "notes": ["The moments are spins alone, and a site's is that within a sphere whose radius is about 0.4 of its atom's shortest bond.", "A label such as O2 counts that element's sites, in the structure's order.", "The values with spin–orbit coupling rest on a further run, with no atom moved and the spins started along c. All the others leave it out.", "Few compounds of Pa have been made, so a missing competing phase is likelier than usual."], "caution": "Some of these results are doubtful; see the notes after them.", "structure": {"cell": {"a": 3.724, "c": 10.595}, "sites": [["Rb", "1a", 0, 0, 0], ["Pa", "1b", 0, 0, 0.5], ["V", "2h", 0.5, 0.5, 0.2981], ["O", "1d", 0.5, 0.5, 0.5], ["O", "2h", 0.5, 0.5, 0.1433], ["O", "4i", 0, 0.5, 0.3513]], "relaxed_in": "r²SCAN", "starting_structure": "a calculated one from the Alexandria database"}, "values": {"magnetic_order": "antiferromagnetic", "kind_of_order_is_decided_in_this_method": true, "net_moment_μB_per_formula_unit": 0.0, "site_moments_μB": {"V": [0.63, -0.63], "O2": [0.08, -0.08]}, "with_spin_orbit": {"sizes_of_spin_moments_μB": {"V": 0.62}}, "without_it_on_the_same_k_points": {"sizes_of_spin_moments_μB": {"V": 0.63}}, "list_of_orders": [{"order": "the ground state's order (spins opposed in all of the V–V pairs at 3.71 Å, none at 4.35 Å and all at 6.31 Å)", "energy_meV_per_magnetic_atom": -33}, {"order": "spins opposed in all of the V–V pairs at 3.71 Å, none at 4.35 Å and none at 6.31 Å", "energy_meV_per_magnetic_atom": -33}, {"order": "spins opposed in all of the V–V pairs at 3.71 Å, all at 4.35 Å and all at 6.31 Å", "energy_meV_per_magnetic_atom": -33}, {"order": "spins opposed in all of the V–V pairs at 3.71 Å, all at 4.35 Å and none at 6.31 Å", "energy_meV_per_magnetic_atom": -33}, {"order": "parallel spins (0.3 μB on Pa)", "energy_meV_per_magnetic_atom": 0}]}, "ground_state": {"method": "r²SCAN", "program": "dft", "energy_above_hull_meV_per_atom": 86}, "notes_on_the_results": {"notes": ["By their coarse meshes of k-points, the list's energies can be several meV off.", "Spins are opposed in all of the V–V pairs at 3.72 Å and in none at 4.28 Å. The spins form (111) layers 1.0 to 1.5 Å apart, two up and two down. The pairs that O bridges at over 140° are V–O–V at 3.72 Å (146°), all opposed; and V–O–V at 4.28 Å (180°), all parallel.", "This is the lowest state found from 15 collinear starts. The list's distances and energies, per V, are from rougher runs with fewer k-points, on the structure relaxed from parallel spins. With the two compared states relaxed and with the full k-points, this state lies 39 meV per V below parallel spins. The list leaves out further states, from −9.0 up. In the list, the state at 0 is a metal.", "Without a U, the gap in r²SCAN of a compound with moments on an open d shell can be several times too narrow."]}}